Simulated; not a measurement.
{"material": "amorphous Ta₅₃La₂₉Pb₁₈ oxide", "family": "optical oxide films and glasses", "design": {"base": "Ta", "second": "Pb", "second_percent": 18, "third": "La", "third_percent": 29, "fourth": null, "fourth_percent": 0}, "nominal_atomic_percent": {"La": 9.86, "O": 65.99, "Pb": 6.12, "Ta": 18.03}, "method": "One cell of this glass, which learned potentials quenched from the melt and DFT then relaxed. One cell's values scatter about the glass's. Springs kept the hot anions from pairing. So fast a quench leaves more disorder than a real glass has, and the composition may really crystallise or unmix. VASP then calculated the cells in r²SCAN+rVV10 at one k-point, without spin. A cell counts as relaxed if no force is over 0.15 eV/Å. A learned potential proposes how the ions follow a strain or a field, and directions in which it slides are pinned. That can leave one cell's modulus a fifth too high. The moduli are Voigt's averages, an upper bound. Neighbours are counted within 1.32 times the cation's usual distance to its three nearest anions, and their means are over the cations. The mean bond length averages each kind of bond's median. The formation energy is from the elements' crystals and molecules, whose runs had their own cutoff and k-meshes, with no correction. The electrons' responses are plain r²SCAN's. The spectrum is of independent electrons on a finer mesh, with the empty bands raised by HSE06's shift. Tauc's line is fitted where α is 30,000 to 200,000 per cm, and no gap is given where it ends well below the cells' lowest transitions. The index is at 633 nm, from ε∞ in a finite field, with that spectrum's dispersion.", "check_against_measurements": {"summary": "Against measurements on dense films and bulk glasses of oxides and oxynitrides, this method's mean error, and its root-mean-square error in a change, were: density 1% low and 5% (45 cases); Young's modulus 18% low and 21% (29 cases); index 1% high and 3% (34 cases); dielectric constant κ 3% low and 37% (76 cases); Tauc gap 13% low and 23% (31 cases, and 1 with no value). Over amorphous materials of all sorts, they were 1% high and 2% for 50 bond lengths, and 1% high and 13% for 53 coordination numbers. No formation energy or thermal conductivity was compared.", "properties": {"density": {"bar": "met", "least_change_taken_as_resolved": "12%"}, "Young's modulus": {"bar": "missed, with an error in a change of 21% (23% among films), against a bar of 11% and 64% for predicting no change", "least_change_taken_as_resolved": "26%"}, "refractive index": {"bar": "missed, with an error in a change of 4.1% among films, against a bar of 3.5% and 19% for predicting no change", "least_change_taken_as_resolved": "7%"}, "dielectric constant κ": {"bar": "missed, with an error in a change of 37% (45% among films), against a bar of 15% and 90% for predicting no change", "least_change_taken_as_resolved": "57%"}, "Tauc gap": {"bar": "missed, with an error in a change of 23%, against a bar of 9% and 39% for predicting no change", "least_change_taken_as_resolved": "26%"}, "mean bond length": {"bar": "missed, with an error in a change of 2.7% among films, against a bar of 2% and 22% for predicting no change", "least_change_taken_as_resolved": "4%"}, "mean coordination number": {"bar": "missed, with an error in a change of 13% (15% among films), against a bar of 10% and 69% for predicting no change", "least_change_taken_as_resolved": "17%"}}}, "atoms_in_the_cell": {"La": 10, "O": 66, "Pb": 6, "Ta": 18}, "density_g_per_cm3": 7.778, "youngs_modulus_gpa": 69.179, "mean_coordination": 6.353, "mean_bond_length_angstrom": 2.25, "formation_energy_ev_per_atom": -3.109, "static_dielectric_constant": 22.089, "refractive_index": 2.149, "tauc_gap_ev": 4.464, "bulk_modulus_gpa": 67.81, "shear_modulus_gpa": 26.008, "electronic_dielectric_constant": 4.425, "hse06_gap_between_levels_at_gamma_ev": 4.181, "failures": [], "structure_from_the_learned_potential": {"cubic_cell_side_angstrom": 11.486, "positions_angstrom": {"La": [[9.63, 6.042, 2.641], [8.315, 2.165, 1.312], [2.056, 0.928, 5.079], [4.969, 0.099, 2.409], [9.363, 2.477, 8.628], [8.428, 9.592, 1.541], [5.562, 1.478, 7.652], [3.895, 6.201, 7.511], [3.198, 1.208, 10.497], [1.173, 9.097, 7.788]], "O": [[2.957, 1.636, 7.257], [6.072, 6.788, 6.389], [6.933, 1.141, 3.162], [9.581, 0.046, 7.506], [3.849, 8.275, 0.212], [5.824, 5.277, 4.183], [8.937, 2.835, 3.787], [9.766, 0.794, 10.194], [0.285, 7.26, 6.934], [8.937, 11.386, 4.544], [7.976, 3.136, 10.725], [6.596, 7.114, 2.546], [8.178, 9.946, 10.66], [9.798, 0.015, 1.721], [1.319, 8.057, 4.023], [1.468, 10.064, 5.596], [10.985, 9.864, 9.439], [0.963, 0.506, 0.58], [1.717, 1.878, 2.76], [10.124, 8.513, 3.076], [10.454, 4.495, 6.526], [10.672, 2.53, 1.525], [3.316, 9.314, 2.601], [1.014, 3.033, 5.787], [7.115, 3.443, 8.188], [7.31, 0.456, 9.127], [6.946, 0.29, 0.61], [0.533, 10.709, 3.157], [1.456, 5.033, 7.681], [4.569, 10.902, 0.024], [11.213, 1.471, 4.171], [8.277, 6.498, 4.538], [3.917, 1.756, 1.148], [4.038, 4.116, 6.328], [9.067, 6.431, 7.587], [7.38, 9.043, 5.176], [5.156, 3.556, 2.547], [2.249, 10.378, 10.001], [7.153, 0.269, 6.245], [3.857, 10.737, 4.743], [9.246, 7.48, 0.56], [5.861, 9.122, 10.037], [10.305, 9.48, 5.768], [3.249, 8.108, 8.943], [6.307, 2.652, 5.42], [5.314, 5.443, 9.145], [5.67, 4.752, 0.21], [2.319, 4.084, 0.948], [0.291, 2.235, 8.418], [4.72, 11.2, 9.119], [10.4, 4.617, 9.373], [7.825, 4.671, 1.929], [4.743, 7.99, 4.094], [3.164, 8.094, 6.24], [4.32, 6.278, 1.789], [8.289, 9.454, 7.908], [10.57, 5.168, 0.56], [2.606, 3.328, 9.483], [10.893, 7.074, 9.557], [9.182, 2.325, 6.149], [7.944, 5.746, 10.155], [6.047, 9.477, 1.861], [3.077, 4.345, 3.779], [5.275, 2.516, 9.875], [11.062, 4.584, 3.909], [4.003, 1.967, 4.08]], "Pb": [[7.955, 4.837, 6.28], [0.642, 9.846, 11.477], [3.581, 5.641, 11.09], [7.16, 7.49, 8.618], [1.448, 5.428, 5.036], [0.316, 3.438, 11.173]], "Ta": [[9.339, 10.741, 9.261], [8.572, 10.327, 6.208], [6.463, 3.994, 9.924], [4.806, 3.663, 4.689], [10.848, 5.88, 7.846], [9.69, 6.176, 10.721], [7.874, 1.471, 4.753], [4.711, 8.165, 2.042], [10.616, 3.068, 5.004], [6.047, 5.191, 2.073], [3.943, 9.394, 10.154], [6.624, 7.37, 4.692], [6.397, 10.984, 10.467], [3.035, 9.072, 4.657], [11.393, 9.3, 4.198], [1.771, 3.081, 7.815], [3.086, 3.049, 2.285], [11.415, 0.928, 2.139]]}}, "structure_relaxed_by_dft": {"cubic_cell_side_angstrom": 11.403, "positions_angstrom": {"La": [[9.59, 6.01, 2.593], [8.266, 2.143, 1.281], [2.031, 0.918, 5.053], [4.891, 0.137, 2.336], [9.324, 2.472, 8.555], [8.365, 9.507, 1.605], [5.52, 1.462, 7.554], [3.841, 6.123, 7.472], [3.103, 1.196, 10.349], [1.054, 8.988, 7.802]], "O": [[2.958, 1.592, 7.272], [6.018, 6.666, 6.336], [6.922, 1.007, 3.124], [9.555, 0.044, 7.514], [3.708, 8.248, 0.23], [5.8, 5.23, 4.126], [8.871, 2.798, 3.747], [9.67, 0.851, 10.204], [0.275, 7.188, 6.722], [8.932, 11.232, 4.542], [7.949, 3.138, 10.621], [6.547, 7.094, 2.503], [8.052, 9.91, 10.664], [9.729, 11.399, 1.704], [1.348, 7.989, 3.989], [1.448, 9.986, 5.597], [10.865, 9.791, 9.515], [1.0, 0.482, 0.584], [1.711, 1.873, 2.745], [10.047, 8.431, 3.107], [10.368, 4.415, 6.489], [10.607, 2.521, 1.543], [3.306, 9.324, 2.617], [1.01, 2.994, 5.773], [7.078, 3.419, 8.092], [7.245, 0.446, 9.054], [6.771, 0.415, 0.566], [0.556, 10.614, 3.158], [1.454, 5.032, 7.577], [4.442, 10.825, 11.395], [11.142, 1.433, 4.146], [8.22, 6.438, 4.471], [3.84, 1.804, 1.054], [4.023, 4.007, 6.317], [9.003, 6.4, 7.497], [7.322, 8.961, 5.209], [5.14, 3.498, 2.511], [2.171, 10.302, 9.839], [7.13, 0.242, 6.225], [3.872, 10.692, 4.805], [9.271, 7.506, 0.515], [5.772, 9.013, 9.969], [10.257, 9.369, 5.827], [3.125, 7.985, 8.9], [6.292, 2.598, 5.338], [5.31, 5.427, 9.069], [5.603, 4.685, 0.18], [2.216, 4.126, 0.966], [0.351, 2.212, 8.427], [4.664, 11.078, 9.017], [10.36, 4.616, 9.295], [7.79, 4.652, 1.862], [4.709, 7.928, 4.048], [3.183, 8.007, 6.211], [4.288, 6.233, 1.746], [8.241, 9.377, 7.941], [10.548, 5.178, 0.523], [2.617, 3.432, 9.421], [10.933, 7.073, 9.401], [9.147, 2.258, 6.099], [7.928, 5.731, 10.097], [5.988, 9.44, 1.769], [3.089, 4.354, 3.752], [5.231, 2.477, 9.768], [10.988, 4.599, 3.886], [3.97, 1.941, 4.031]], "Pb": [[7.859, 4.778, 6.2], [0.69, 9.704, 0.082], [3.484, 5.586, 10.967], [7.07, 7.407, 8.571], [1.444, 5.52, 4.961], [0.303, 3.38, 11.081]], "Ta": [[9.246, 10.7, 9.279], [8.531, 10.219, 6.229], [6.413, 3.954, 9.842], [4.776, 3.623, 4.645], [10.781, 5.848, 7.736], [9.688, 6.19, 10.594], [7.844, 1.405, 4.709], [4.657, 8.127, 2.008], [10.546, 3.051, 4.959], [6.006, 5.162, 2.036], [3.862, 9.311, 10.05], [6.569, 7.307, 4.659], [6.295, 10.907, 10.387], [3.045, 9.034, 4.665], [11.326, 9.22, 4.229], [1.795, 3.081, 7.745], [3.056, 3.068, 2.247], [11.353, 0.904, 2.142]]}}, "run_times": ["melt and quench on the learned potential PET-MAD-S 1.6 (with VASP's single points, to correct its pressure), 6 runs (100 atoms): 7,825 to 8,417 s each on 4 vCPUs (AMD EPYC).", "r²SCAN+rVV10 relaxation in VASP, 6 runs (100 atoms): 715 to 7,892 s each on 16 vCPUs (AMD EPYC, Intel Xeon).", "r²SCAN response to a field in VASP, 4 runs (100 atoms): 3,081 to 5,934 s each on 16 vCPUs (AMD EPYC, Intel Xeon).", "r²SCAN response to a field in VASP (again, by damped steps, as the Born charges had missed their sum rule), 2 runs (100 atoms): 2,311 to 3,786 s each on 16 vCPUs (AMD EPYC, Intel Xeon).", "r²SCAN+rVV10 force constants in VASP, 4 runs (100 atoms): 893 to 1,730 s each on 16 vCPUs (AMD EPYC, Intel Xeon).", "r²SCAN+rVV10 elastic constants in VASP, 6 runs (100 atoms): 1,178 to 6,202 s each on 16 vCPUs (AMD EPYC, Intel Xeon).", "HSE06 levels in VASP, 4 runs (100 atoms): 517 to 595 s each on 16 vCPUs (AMD EPYC).", "r²SCAN optical spectrum in VASP, 4 runs (100 atoms): 801 to 1,783 s each on 16 vCPUs (AMD EPYC, Intel Xeon).", "r²SCAN response to a field in VASP (again, by damped steps, as the Born charges had missed their sum rule), with no result: 6,379 s on 16 vCPUs (AMD EPYC)."]}